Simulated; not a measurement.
{"formula": "AuGaGe", "space_group": "F-43m", "property": "relaxed structure and formation energy", "method": {"name": "r²SCAN", "program": "our DFT code", "known_error": "On alloys and other crystals with few anions or none in our tests, it missed measured formation enthalpies by 0.05 eV per atom and volumes by 1.5% on average. Its competing phases and elements may have used any of our builds. Put on one zero, their energies agreed within 0.13 meV per atom in nine of ten, but about one magnetic run in fifty ended in another state."}, "notes": ["A learned potential took the relaxation's first steps, and DFT finished it. No distortion of lower symmetry was looked for, except any that an order of spins or orbitals brings, so the crystal may be unstable against one.", "The values with spin–orbit coupling rest on a further run, with no atom moved. All the others leave it out. In our tests on six compounds, our DFT code and VASP differed by 0.01 eV per atom on average in the coupling's effect on the formation energy.", "The hull is built from a list of measured and predicted phases of these elements, in the same method. Most of those were relaxed by a learned potential and then loosely by DFT, which in a few left the potential's cell as it was.", "In our tests the cohesive energies of 22 transition metals missed by 0.4 eV per atom on average, and a compound carries its elements' errors in proportion.", "The states at the Fermi level are averaged over about 0.1 eV.", "The formation energy is relative to fcc Au, α-Ga and diamond Ge.", "Our list of phases has no other structure of this formula, so none was compared."], "structure": {"cell": {"a": 6.163}, "sites": [["Au", "4a", 0, 0, 0], ["Ga", "4c", 0.25, 0.25, 0.25], ["Ge", "4d", 0.75, 0.75, 0.75]], "relaxed_in": "r²SCAN", "before_relaxation": {"source": "a calculated one from the Alexandria database", "space_group": "F-43m", "cell": {"a": 6.262}, "sites": [["Au", "4a", 0, 0, 0], ["Ga", "4c", 0.25, 0.25, 0.25], ["Ge", "4d", 0.75, 0.75, 0.75]]}}, "values": {"formation_energy_eV_per_atom": -0.018, "energy_above_hull_meV_per_atom": 128, "cohesive_energy_eV_per_atom": 3.4, "band_gap_eV": 0.0, "states_at_fermi_level_per_eV_per_atom": 0.28, "unenhanced_sommerfeld_coefficient_mJ_per_K2_per_mol_of_atoms": 0.66, "density_g_per_cm3": 9.63, "volume_Å3_per_atom": 19.51, "magnetic_order": "none", "formation_energy_with_spin_orbit_eV_per_atom": -0.044, "band_gap_with_spin_orbit_eV": 0.0, "states_at_fermi_level_with_spin_orbit_per_eV_per_atom": 0.29, "dimensions_of_bonding": 3, "is_polar": false, "nearest_neighbours_Å": {"Au–Ga": 2.67, "Au–Ge": 2.67}, "neighbours": {"Au": "4 Ga at 2.67 Å and 4 Ge at 2.67 Å", "Ga": "4 Au at 2.67 Å and 6 Ge at 3.08 Å", "Ge": "4 Au at 2.67 Å and 6 Ga at 3.08 Å"}, "lowest_mixture_of_other_formulas": [{"formula": "AuGa", "space_group": "Pnma", "share_of_atoms": 0.667, "formation_energy_eV_per_atom": -0.219, "structure_is_from": "the Materials Project"}, {"formula": "Ge", "share_of_atoms": 0.333}], "energy_above_that_mixture_meV_per_atom": 128}, "notes_on_the_results": {"notes": ["No lower state came from starting with parallel spins."]}, "run_times": {"relaxation_and_ground_state": ["The learned potential PET-MAD, first guess at the structure, which DFT may not use (3 atoms): 9 s on 4 vCPUs (AMD EPYC).", "Our DFT code, r²SCAN single point, 4 runs (3 atoms): from 5 s (8×8×8 k-mesh, light settings) to 6 s (8×8×8 k-mesh, spin-polarised, light settings) on 4 vCPUs (AMD EPYC), summing to 23 s.", "Our DFT code, r²SCAN relaxation, 2 runs (3 atoms, 5 steps): 7 s (9×9×9 k-mesh) and 14 s (15×15×15 k-mesh) on 4 vCPUs (AMD EPYC).", "Our DFT code, r²SCAN single point with band energies (3 atoms, 9×9×9 k-mesh, bands at 132 k-points): 8 s on 4 vCPUs (AMD EPYC).", "Our DFT code, r²SCAN single point with density of states (3 atoms, 13×13×13 k-mesh): 8 s on 4 vCPUs (AMD EPYC).", "Our DFT code, r²SCAN+SOC single point with density of states (3 atoms, 13×13×13 k-mesh): 17 s on 4 vCPUs (AMD EPYC).", "Together these used 5.7 vCPU-minutes."]}}